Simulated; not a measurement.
{"formula": "Mo3Ga8", "space_group": "C2/m", "property": "electric field gradients and quadrupole couplings", "method": {"name": "r²SCAN", "program": "dft", "known_error": "In our tests on 74 crystals, 83 quadrupole couplings of various elements lay typically 10% from the measured ones, and within 25% four times in five, though small ones can be far off."}, "notes": ["The gradients are for atoms at rest. Vzz is the tensor's principal value of largest size. A coupling is the size of eQVzz/h, for the isotope's tabulated quadrupole moment Q (Stone, IAEA, INDC(NDS)-0833, 2021). A site's number counts its element's sites in the structure's order."], "caution": "Some of these results are doubtful; see the notes after them.", "values": {"sites": {"Mo1": {"Vzz_1e21_V_per_m2": -10.7, "asymmetry": 0.01, "isotope": "95Mo", "quadrupole_coupling_size_MHz": 5.68, "highest_NQR_line_MHz": 1.7}, "Mo2": {"Vzz_1e21_V_per_m2": -7.22, "asymmetry": 0.43, "isotope": "95Mo", "quadrupole_coupling_size_MHz": 3.84, "highest_NQR_line_MHz": 1.11}, "Ga1": {"Vzz_1e21_V_per_m2": 7.15, "asymmetry": 0.87, "Vzz_axis": "at 48° to its shortest bond (to Ga)", "isotope": "69Ga", "quadrupole_coupling_size_MHz": 29.6, "highest_NQR_line_MHz": 16.5}, "Ga2": {"Vzz_1e21_V_per_m2": -2.98, "asymmetry": 0.67, "Vzz_axis": "at 84° to its shortest bond (to Ga)", "isotope": "69Ga", "quadrupole_coupling_size_MHz": 12.3, "highest_NQR_line_MHz": 6.6}, "Ga3": {"Vzz_1e21_V_per_m2": 2.5, "asymmetry": 0.65, "Vzz_axis": "at 71° to its shortest bond (to Ga)", "isotope": "69Ga", "quadrupole_coupling_size_MHz": 10.3, "highest_NQR_line_MHz": 5.52}, "Ga4": {"Vzz_1e21_V_per_m2": 14.3, "asymmetry": 0.02, "Vzz_axis": "at 88° to its shortest bond (to Mo)", "isotope": "69Ga", "quadrupole_coupling_size_MHz": 59.1, "highest_NQR_line_MHz": 29.6}}}, "structure": {"cell": {"a": 9.225, "b": 3.623, "c": 10.027, "beta": 99.28}, "sites": [["Mo", "2a", 0, 0, 0], ["Mo", "4i", 0.0948, 0, 0.6601], ["Ga", "4i", 0.1855, 0, 0.2797], ["Ga", "4i", 0.2723, 0, 0.911], ["Ga", "4i", 0.3683, 0, 0.5415], ["Ga", "4i", 0.4619, 0, 0.1782]], "relaxed_in": "r²SCAN", "starting_structure": "a calculated one from the Alexandria database"}, "ground_state": {"method": "r²SCAN", "program": "dft", "energy_above_hull_meV_per_atom": 31, "magnetic_order": "none"}, "notes_on_the_results": {"notes": ["By Löwdin's projections, Ga1's p orbital along the axis of Vzz holds 0.62 electrons, and the two across it 0.74 each on average; Ga2's p orbital along the axis of Vzz holds 0.77 electrons, and the two across it 0.69 each on average; Ga4's p orbital along the axis of Vzz holds 0.50 electrons, and the two across it 0.73 each on average. These counts move charge from anions to cations, so they compare only between sites with like neighbours, and to about 0.03 electron. In our tests such counts followed large changes of a gradient, but not always those of about 10%.", "At Mo1 and Mo2, a coarser mesh of k-points may change the gradient by up to a quarter, or by 0.04 × 10²¹ V/m² where it is small.", "Where the asymmetry is near 1, Vzz's sign and axis say little."]}, "run_times": {"this_property": ["r²SCAN single point with electric field gradients, 2 runs (11 atoms): 14 s (540 k-points) and 19 s (1,200 k-points) on 16 vCPUs (AMD EPYC).", "r²SCAN single point (11 atoms, 540 k-points): 21 s on 16 vCPUs (AMD EPYC).", "Together these used 14 vCPU-minutes."]}}